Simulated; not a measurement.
{"formula": "Ce2Br5", "space_group": "P2_1/m", "property": "a calculation that gave no result", "of": {"calculation": "the phonons' Boltzmann equation", "settings": {"functional": "r2SCAN+U", "temperature": 300, "grain": 100}}, "method": {"name": "the phonons' Boltzmann equation, for the crystal as relaxed in r²SCAN+U (U = 1 eV on Ce)", "program": "dft"}, "notes": ["The remaining notes are on the crystal's structure and ground state.", "In our tests on UO₂, CeO₂ and CeF₃, the gap in r²SCAN+U was about 1 to 3 eV too narrow (against the measured gaps in Chen and Kaltsoyannis, J. Phys. Chem. C 126, 11426, 2022; Lukens et al., Chemical Science, 2023; and Itoh et al., Journal of Luminescence, 2009).", "r²SCAN+U can choose the wrong magnetic order, or give one to a crystal that really has none."], "caution": "The crystal's structure or ground state is in some doubt; see the notes after the results.", "structure": {"cell": {"a": 7.922, "b": 4.257, "c": 13.634, "beta": 90.73}, "sites": [["Ce", "2e", 0.0672, 0.25, 0.3388], ["Ce", "2e", 0.5719, 0.25, 0.8435], ["Br", "2e", 0.1524, 0.25, 0.5676], ["Br", "2e", 0.3091, 0.25, 0.0124], ["Br", "2e", 0.6572, 0.25, 0.6258], ["Br", "2e", 0.6661, 0.25, 0.2274], ["Br", "2e", 0.9535, 0.25, 0.8225]], "relaxed_in": "r²SCAN+U (U = 1 eV on Ce)", "starting_structure": "a calculated one from the Materials Project"}, "ground_state": {"method": "r²SCAN+U", "program": "dft", "energy_above_hull_meV_per_atom": 0, "magnetic_order": "ferromagnetic", "kind_of_order_is_decided_in_this_method": false}, "notes_on_the_results": {"notes": ["The conductivity isn't settled, since in 1 of the first 2 pairs of displaced supercells the electrons settled with other magnetic moments than the crystal's at rest.", "The remaining notes are on the crystal's structure and ground state.", "The magnetic order is undecided, since the lowest states are too close to rank with confidence.", "An order of the f orbitals shifts atoms by up to 0.03 Å, which is averaged out in the structure that is given."]}, "run_times": {"this_calculation": ["Drawing of randomly displaced supercells: 2 s on 4 vCPUs (AMD EPYC).", "r²SCAN+U single point, with its SCF unconverged, 4 runs (spin-polarised): from 20 min to 2.2 h (both of those: 42 atoms, 18 k-points) on 16 vCPUs (AMD EPYC), summing to 4.8 h.", "r²SCAN+U single point, 4 runs (spin-polarised): from 37 min (42 atoms, 18 k-points) to 4.9 h (70 atoms, 12 k-points) on 32 vCPUs, summing to 9.3 h.", "Together these used 376 vCPU-hours."]}}